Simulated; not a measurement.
{"formula": "Ti5Ni4Zn", "space_group": "P4/mmm", "property": "magnetic ground state among collinear orders", "method": {"name": "r²SCAN", "program": "dft", "known_error": "On metals with no moment on V to Ni or in an f shell in our tests, it told rightly whether a magnet has a net moment or is an antiferromagnet in 4 of 7, gave moments to 7 of 18 that have no magnetic order, and made weak magnets' moments several times too large. Its competing phases and elements may have used any of our builds. Put on one zero, their energies agreed within 0.13 meV per atom in nine of ten, but about one magnetic run in fifty ended in another state."}, "notes": ["The moments are spins alone, and a site's is that within a sphere whose radius is about 0.4 of its atom's shortest bond.", "A label such as Ti1 counts that element's sites, in the structure's order.", "Plain r²SCAN's moments in the antiferromagnetic metals that we tested were about right where the measured ones are large, but 1 to 2 μB too high where those are about 2 μB or less. Plain r²SCAN also gives moments, small or large, to many metals that have no magnetic order."], "caution": "Some of these results are doubtful; see the notes after them.", "values": {"magnetic_order": "antiferromagnetic", "kind_of_order_is_decided_in_this_method": false, "net_moment_μB_per_formula_unit": 0.0, "site_moments_μB": {"Ti1": [0.56, -0.56], "Ti2": [0.03, -0.03], "Ti3": [0.68, -0.68], "Ni1": [0.06, -0.06], "Ni2": [0.17, -0.17]}, "list_of_orders": [{"order": "parallel spins (0.4 μB on Ni)", "energy_meV_per_magnetic_atom": -0.3}, {"order": "spins opposed in none of the Ti1–Ti1 pairs at 2.95 Å, none of the Ti3–Ti3 pairs at 3.58 Å, all of the Ni2–Ti1 pairs at 4.98 Å and all of the Ti1–Ti3 pairs at 6.17 Å (0.4 μB on Ni)", "energy_meV_per_magnetic_atom": 0}, {"order": "the ground state's order (spins opposed in none of the Ti1–Ti1 pairs at 2.95 Å, all of the Ti3–Ti3 pairs at 3.58 Å, all of the Ni2–Ti1 pairs at 4.98 Å and all of the Ti1–Ti3 pairs at 6.17 Å)", "energy_meV_per_magnetic_atom": 2.3}]}, "structure": {"cell": {"a": 2.912, "c": 16.368}, "sites": [["Ti", "1a", 0, 0, 0], ["Ti", "2g", 0, 0, 0.1934], ["Ti", "2g", 0, 0, 0.3857], ["Ni", "2h", 0.5, 0.5, 0.1065], ["Ni", "2h", 0.5, 0.5, 0.2799], ["Zn", "1d", 0.5, 0.5, 0.5]], "relaxed_in": "r²SCAN", "starting_structure": "a calculated one from the Alexandria database"}, "ground_state": {"method": "r²SCAN", "program": "dft", "energy_above_hull_meV_per_atom": 60}, "notes_on_the_results": {"notes": ["By their coarse meshes of k-points, the list's energies can be several meV off.", "The magnetic order is undecided, since the lowest states are too close to rank with confidence. One of them has a net moment of 0.9 μB per formula unit, and the values are for another. Spins are parallel out to 2.91 Å, and opposed in all of the Ti3–Ti3 pairs at 3.74 Å and in none of the Ti1–Ti1 pairs at 4.12 Å. The spins form alternating (001) layers, 3.7 to 6.3 Å apart.", "This is the lowest state found from 37 collinear starts. The list's distances and energies, per magnetic atom, are from rougher runs with fewer k-points, on the structure relaxed from parallel spins. With the two compared states relaxed and with the full k-points, this state lies 3.1 meV per magnetic atom below parallel spins. The list leaves out further states, from +3.5 up. The atoms that count as magnetic here are 3/5 of the Ti."]}}